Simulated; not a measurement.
{"film": "amorphous In–Zn oxide (In:Zn = 1:2)", "defect": "one added H", "method": "Plane-wave PAW DFT in VASP 6.6.1, with the potentials In_d, Ga_d_GW, Zn, O and H, at 450 eV, in a periodic amorphous cell of about 72 metal atoms, made self-consistent at the one k-point (¼, ¼, ¼). Each run begins with a rough one in PBEsol, which in a charged cell gives a BRMIX warning, as it starts from neutral atoms. Every run is a single point at a structure that r²SCAN relaxed in our DFT code, in a cell that a learned potential had quenched. A defect's structure is a minimum from a search about one site. It needn't be the lowest there, nor its charge the stable one. The cell has one defect for about 100 O, and a uniform background cancels any charge. Its O are matched to the perfect film's by the least movement, which also names any vacant site, and a distance from the defect is from the nearest of that site and its H. r²SCAN and LAK are meta-GGAs, and HSE06 is a screened hybrid. A quadrupole coupling, as NMR sees it, is C_Q = eQV_zz/h, where V_zz is the largest principal value in size of the electric field gradient at the nucleus, with the atoms at rest and no spin. η is that tensor's asymmetry, from 0 to 1, and near 1 the sign of C_Q means little. Q is 2.85783 for ²H, −25.58 for ¹⁷O, 772 for ¹¹⁵In, 107 for ⁷¹Ga and 122 for ⁶⁷Zn, in mb (Pyykkö, Mol. Phys. 116, 1328, 2018), the last good to 8%. The cores are frozen, so their polarisation is left out. The atoms described are any H, any hydroxyl's O, the nearest metal to any H on metal and, where electrons are trapped, the nearby metal or pair of metals whose spheres gain most s electrons in r²SCAN. Beside an H, those must also match the metals that hold the electrons in our DFT code. If that leaves no O or no metal, the most changed one is added, which is that within 4 Å whose 1s level the defect moves most, up or down. In, Ga and Zn count as bonded to O within 2.65, 2.35 and 2.5 Å, and to H within 2.45, 2.2 and 2.25, and H to O within 1.3.", "film's_making": "The film is modelled by 7 cubic, periodic and stoichiometric cells of 156 atoms, with no surface and no hydrogen of their own. A learned potential cooled each from a melt, at 10 K/ps from 1,900 to 700 K, at no pressure. 1 more of this film's cells was dropped for beginning to crystallise. r²SCAN relaxed the cells to zero pressure, though a cube keeps a shear stress of about 1 GPa, and aged them: it put a vacancy (neutral, and +2) or a proton at each O, or a hydride beside each metal atom, relaxed, undid that and relaxed again, and kept any form that was over 0.04 eV lower with no O–O or metal–metal bond. A wider search can still find lower ones. A sputtered or ALD film isn't made so, and its structure may differ.", "known_errors": "Against PySCF's r²SCAN with all electrons in 11 small molecules, the gradients at In, Ga and Zn were on average 10 to 12% too small with the usual potentials, and 2 to 4% with semicore ones, which free the next s and p shells. With either they were about 4% too small at O, and 3% too large at H. In four cells of amorphous InGaZnO₄, semicore potentials raised In's by 10%, Ga's by 9% and Zn's by 4%. No value here is corrected for that. In five defects' cells with the usual potentials, a cutoff of 600 eV or four k-points moved an element's in r²SCAN by under 1% on average. No larger cell was tried, and no second code has repeated a film.", "lab_check": "Against seven measured couplings of Zn, Ga and O in crystalline oxides and hydroxides, r²SCAN's median miss was 20%, which misses our bar of 15%, LAK's 20% and HSE06's 18%. r²SCAN's were 20 to 26% too small at three Ga, 43% at the one Zn, and up to 17% too large at three O. With semicore potentials, which we tried afterwards, its median miss was 18%. We found none at In or H, or in a film.", "series": "Quadrupole couplings: added H atoms in amorphous In–Zn oxide (In:Zn = 1:2)", "cell": {"name": "cell 2, site 138", "atoms_with_no_defect": "In24 Zn48 O84", "side_Å": 12.53, "film's_density_g/cm³": 6.17}, "charge": "+1", "hydrogen_is": "a hydroxyl", "atoms_within_4_Å_of_the_defect_or_described_below,_by_their_numbers_in_this_cell,_xyz_in_Å": "H 156: 0.00 0.00 0.00; O 106: -0.58 -0.13 0.84; O 92: 0.81 0.41 -1.18; Zn 68: -0.63 1.78 1.54; Zn 46: 1.05 -1.60 -1.75; Zn 43: 0.26 -0.70 2.50; Zn 48: -2.29 -1.14 0.69; Zn 61: -0.70 1.00 -2.42; O 153: 1.22 2.29 1.21; O 119: 2.23 -2.01 -0.14; In 18: 3.05 -0.07 -0.50; O 138: -2.29 1.47 -1.52; In 15: 1.40 2.62 -0.99; O 101: -0.20 -3.08 -1.44; O 133: -2.91 -1.52 -1.14; O 143: -0.87 0.76 3.40; Zn 45: -1.59 -2.18 -2.45; O 140: 2.14 -1.29 2.67; O 91: -0.93 -0.64 -3.51; O 129: -3.52 0.16 1.48; O 79: -2.10 -2.97 1.40; Zn 41: 2.74 1.57 2.30; O 127: -0.42 3.77 -1.00", "about_this_form": ["This form is a minimum in r²SCAN, but not in HSE06. Relaxing it in HSE06 in our DFT code led to another structure, with a move of 0.6 Å. All values here, HSE06's included, are at r²SCAN's structure."], "nuclei": [{"nucleus": "²H of atom 156", "is": "a hydroxyl's H", "neighbours_(and_how_many_O_each_metal_has)": "nearest O at 1.030 and 1.49 Å; its O has Zn at 1.95 Å (4 O), Zn at 1.99 Å (4 O), Zn at 2.04 Å (4 O)", "C_Q_MHz": {"r²SCAN": 0.134, "LAK": 0.129, "HSE06": 0.133}, "η": {"r²SCAN": 0.03, "LAK": 0.03, "HSE06": 0.03}}, {"nucleus": "¹⁷O of atom 106", "is": "a hydroxyl's O", "neighbours_(and_how_many_O_each_metal_has)": "Zn at 1.95 Å (4 O), Zn at 1.99 Å (4 O), Zn at 2.04 Å (4 O); H at 1.030 Å", "from_the_defect_Å": 1.03, "in_the_perfect_film": "Zn at 1.92 Å (4 O), Zn at 1.95 Å (4 O), Zn at 1.96 Å (4 O), Zn at 2.01 Å (4 O)", "moved_from_there_Å": 0.32, "in_the_perfect_film_in_r²SCAN": {"C_Q_MHz": 2.23, "η": 0.4}, "C_Q_MHz": {"r²SCAN": -2.92, "LAK": -3.09, "HSE06": -3.03}, "η": {"r²SCAN": 0.31, "LAK": 0.22, "HSE06": 0.33}}, {"nucleus": "⁶⁷Zn of atom 46", "is": "the most changed metal within 4 Å", "neighbours": "O at 1.95, 2.00, 2.04 and 2.10 Å; nearest metal Zn at 2.79 Å", "from_the_defect_Å": 2.59, "in_the_perfect_film": "O at 1.95, 1.97, 1.99 and 2.03 Å; nearest metal Zn at 2.85 Å", "moved_from_there_Å": 1.4, "in_the_perfect_film_in_r²SCAN": {"C_Q_MHz": 17.9, "η": 0.83}, "C_Q_MHz": {"r²SCAN": 18.4, "LAK": 18.9, "HSE06": 18.8}, "η": {"r²SCAN": 0.94, "LAK": 0.93, "HSE06": 0.95}}], "other_atoms_within_4_Å": {"columns": "the atom (and its neighbours), its distance from the defect in Å, C_Q in MHz in the perfect film in r²SCAN, the same here in r²SCAN, LAK and HSE06, and η here in r²SCAN", "rows": ["O 92 (In2Zn2) 1.49 6.34 4.29 4.05 4.49 0.64", "Zn 68 (4 O) 2.44 30.6 25.7 26.2 26.1 0.73", "Zn 43 (4 O) 2.61 28.8 31.2 31.7 31.5 0.44", "Zn 48 (4 O) 2.65 9.3 -9.9 -10.1 -10.2 0.78", "Zn 61 (4 O) 2.72 -17.8 -19.3 -19.5 -20.1 0.39", "O 153 (InZn3) 2.86 -2.28 -2.07 -1.97 -2.12 0.74", "O 119 (In2Zn2) 3.01 -3.08 -3.27 -3.09 -3.49 0.79", "In 18 (5 O) 3.09 -113 166 163 174 0.87", "O 138 (InZn2) 3.12 4.17 4.36 3.98 4.58 0.76", "In 15 (6 O) 3.12 106 162 161 172 0.89", "O 101 (InZn3) 3.40 3.16 -3.41 -3.24 -3.61 0.46", "O 133 (InZn3) 3.47 -1.20 -1.27 -1.17 -1.40 0.42", "O 143 (Zn5) 3.59 1.98 1.82 1.75 1.91 0.39", "Zn 45 (4 O) 3.64 12.7 -9.2 -9.3 -9.6 0.41", "O 140 (In2Zn2) 3.66 1.03 1.22 1.12 1.26 0.37", "O 91 (InZn3) 3.69 1.81 1.86 1.71 1.96 0.72", "O 129 (InZn2) 3.82 2.40 2.97 2.73 3.15 0.44", "O 79 (In2Zn2) 3.90 1.77 2.11 2.05 2.21 0.38", "Zn 41 (4 O) 3.91 -28.9 -21.2 -21.5 -22.2 0.72", "O 127 (InZn3) 3.92 3.03 3.04 2.88 3.18 0.53"]}, "run_times": ["r²SCAN ground state, with core levels and field gradients, in VASP, 2 runs (156 to 157 atoms): 508 to 714 s each on 16 vCPUs (AMD EPYC).", "LAK ground state, with core levels and field gradients, in VASP (157 atoms): 929 s on 16 vCPUs (AMD EPYC).", "HSE06 ground state, with core levels and field gradients, in VASP (157 atoms): 2,010 s on 16 vCPUs (Intel Xeon)."]}